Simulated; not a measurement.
{"formula": "CaYNi2Ge4", "space_group": "Amm2", "property": "electric field gradients and quadrupole couplings", "method": {"name": "r²SCAN", "program": "our DFT code", "known_error": "In our tests on 74 crystals, 83 quadrupole couplings of various elements lay typically 10% from the measured ones, and within 25% four times in five, though small ones can be far off."}, "notes": ["The gradients are for atoms at rest. Vzz is the tensor's principal value of largest size. A coupling is the size of eQVzz/h, for the isotope's tabulated quadrupole moment Q (Stone, IAEA, INDC(NDS)-0833, 2021). A site's number counts its element's sites in the structure's order."], "caution": "Some of these results are doubtful; see the notes after them.", "structure": {"cell": {"a": 4.069, "b": 4.142, "c": 16.973}, "sites": [["Ca", "2a", 0, 0, 0], ["Y", "2b", 0.5, 0, 0.2183], ["Ni", "2a", 0, 0, 0.7843], ["Ni", "2b", 0.5, 0, 0.4271], ["Ge", "2a", 0, 0, 0.3573], ["Ge", "2a", 0, 0, 0.6501], ["Ge", "2b", 0.5, 0, 0.5643], ["Ge", "2b", 0.5, 0, 0.8565]], "relaxed_in": "r²SCAN", "starting_structure": "a calculated one from the Open Quantum Materials Database"}, "values": {"sites": {"Ca": {"Vzz_1e21_V_per_m2": 1.26, "asymmetry": 0.48, "Vzz_axis": "along c", "isotope": "43Ca", "quadrupole_coupling_size_MHz": 1.24, "highest_NQR_line_MHz": 0.26}, "Y": {"Vzz_1e21_V_per_m2": 3.59, "asymmetry": 0.58}, "Ni1": {"Vzz_1e21_V_per_m2": 2.31, "asymmetry": 0.81, "isotope": "61Ni", "quadrupole_coupling_size_MHz": 9.05, "highest_NQR_line_MHz": 4.99}, "Ni2": {"Vzz_1e21_V_per_m2": -2.02, "asymmetry": 0.86, "isotope": "61Ni", "quadrupole_coupling_size_MHz": 7.9, "highest_NQR_line_MHz": 4.41}, "Ge1": {"Vzz_1e21_V_per_m2": -9.72, "asymmetry": 0.5, "isotope": "73Ge", "quadrupole_coupling_size_MHz": 46.0, "highest_NQR_line_MHz": 7.52}, "Ge2": {"Vzz_1e21_V_per_m2": 6.45, "asymmetry": 0.45, "isotope": "73Ge", "quadrupole_coupling_size_MHz": 30.6, "highest_NQR_line_MHz": 5.01}, "Ge3": {"Vzz_1e21_V_per_m2": 6.36, "asymmetry": 0.14, "isotope": "73Ge", "quadrupole_coupling_size_MHz": 30.1, "highest_NQR_line_MHz": 5.01}, "Ge4": {"Vzz_1e21_V_per_m2": -9.62, "asymmetry": 0.13, "isotope": "73Ge", "quadrupole_coupling_size_MHz": 45.6, "highest_NQR_line_MHz": 7.59}}}, "ground_state": {"method": "r²SCAN", "program": "our DFT code", "energy_above_hull_meV_per_atom": 0, "magnetic_order": "none"}, "notes_on_the_results": {"notes": ["The gradient at Ni1 and Ni2 is less sure than the known error says. In our repeats of gradients over 0.3 × 10²¹ V/m² that passed our other checks, our DFT code's and VASP's sizes differed by over a quarter at 17 of 48 sites of Ni and 12 of 44 of Ir, against 4% of all others.", "At Y, Ni1, Ni2, Ge1, Ge2, Ge3 and Ge4, a coarser mesh of k-points may change the gradient by up to a quarter, or by 0.04 × 10²¹ V/m² where it is small.", "Where the asymmetry is near 1, Vzz's sign and axis say little."]}, "run_times": {"this_property": ["Our DFT code, r²SCAN single point with electric field gradients, 2 runs (8 atoms): 25 s (1,404 k-points) and 44 s (2,750 k-points) on 16 vCPUs (AMD EPYC)."]}}